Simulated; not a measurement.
{"material": "amorphous Si₆₀H₄₀ at 2.170 g/cm³", "nominal_atomic_percent": {"H": 40.0, "Si": 60.0}, "how_its_cells_were_made": "Learned potentials (NEPs) cooled 6 melts of about 140 atoms (starting temperature 1800 to 2000 K) at 62 to 280 K/ps, at the stated density. Of several coolings of each, the amorphous one of lowest energy was annealed by the learned potential PET-MAD. The amorphous ones were 6 from NEP89. VASP, in r²SCAN+rVV10 without spin, then relaxed each glass's atoms at 0 K. Springs hindered gas molecules from forming while it was hot. The density is an input. So fast a quench leaves far more dangling bonds than a real film has, and the composition may really crystallise or unmix.", "cell": "Number 2 of 6. One cell's values scatter about the glass's.", "atoms_in_the_cell": {"H": 56, "Si": 84}, "structure": {"method": "A learned potential's quench, last relaxed in r²SCAN+rVV10 by our DFT code.", "cubic_cell_side_angstrom": 12.273, "positions_angstrom": {"H": [[0.16, 2.59, 4.63], [10.8, 4.68, 4.9], [9.24, 4.6, 11.46], [8.52, 4.45, 4.46], [10.67, 2.22, 5.85], [5.91, 4.85, 1.16], [9.74, 3.32, 3.67], [1.58, 1.93, 8.61], [2.84, 6.1, 8.96], [3.52, 4.29, 5.27], [11.27, 3.44, 0.42], [5.36, 6.18, 9.29], [11.72, 6.69, 9.27], [7.0, 2.8, 9.66], [10.72, 7.76, 3.72], [1.37, 9.81, 6.97], [0.86, 6.41, 10.43], [2.46, 6.09, 3.82], [1.78, 8.4, 5.67], [11.85, 4.9, 7.03], [3.84, 8.02, 4.94], [1.42, 8.62, 10.43], [7.34, 2.69, 1.34], [1.53, 4.08, 7.51], [1.08, 11.28, 5.35], [10.82, 4.62, 2.06], [7.32, 8.11, 10.38], [1.93, 10.26, 9.22], [0.97, 8.09, 8.54], [3.66, 2.91, 1.99], [10.77, 4.51, 9.74], [7.16, 6.64, 2.08], [1.48, 6.47, 7.04], [5.32, 8.13, 6.71], [1.12, 0.01, 10.23], [4.12, 4.67, 2.88], [4.69, 8.55, 8.88], [9.31, 5.86, 3.33], [6.34, 3.26, 11.73], [10.13, 0.99, 3.63], [8.35, 4.8, 1.19], [2.29, 2.78, 6.08], [2.6, 4.77, 10.68], [0.25, 6.68, 5.17], [1.24, 4.64, 5.35], [11.51, 2.34, 2.31], [2.22, 3.29, 3.58], [11.9, 6.3, 3.31], [4.15, 3.83, 0.3], [2.75, 3.67, 9.35], [6.1, 1.34, 12.05], [8.13, 3.24, 5.96], [3.5, 9.95, 9.95], [7.56, 4.8, 9.77], [6.97, 7.77, 8.14], [0.98, 12.06, 7.89]], "Si": [[7.32, 4.6, 8.32], [6.57, 8.58, 1.12], [0.85, 0.35, 2.75], [1.24, 1.52, 0.69], [9.65, 7.02, 6.89], [9.31, 6.08, 11.23], [11.97, 10.66, 2.1], [9.77, 9.44, 11.88], [5.59, 12.21, 9.28], [7.27, 7.19, 11.57], [0.7, 2.96, 8.01], [3.21, 5.8, 2.55], [9.69, 9.05, 9.61], [9.72, 10.65, 2.79], [5.81, 11.04, 3.63], [7.4, 6.6, 7.14], [4.47, 1.81, 2.58], [4.12, 8.47, 7.51], [3.89, 7.39, 11.75], [4.34, 9.55, 11.11], [3.65, 10.74, 4.32], [6.37, 10.36, 10.33], [4.43, 7.69, 1.88], [12.11, 5.02, 2.65], [8.16, 12.18, 2.08], [7.26, 0.51, 4.1], [0.95, 9.56, 8.37], [8.78, 0.91, 11.27], [5.99, 6.0, 5.4], [0.79, 8.76, 2.87], [0.15, 0.26, 11.34], [5.11, 7.71, 4.2], [8.96, 3.45, 7.19], [2.88, 6.49, 7.52], [5.2, 0.62, 0.72], [8.59, 1.92, 1.06], [11.06, 10.24, 8.25], [8.53, 12.14, 5.89], [5.54, 11.76, 7.01], [0.42, 7.49, 0.95], [10.8, 0.27, 8.24], [7.09, 4.44, 4.1], [0.96, 3.76, 4.2], [2.44, 0.0, 7.72], [4.22, 4.94, 6.4], [11.78, 1.54, 6.57], [7.59, 9.37, 8.69], [3.09, 0.43, 12.06], [8.18, 8.86, 2.84], [10.79, 1.35, 10.27], [11.77, 10.51, 12.09], [2.92, 0.56, 3.81], [7.34, 1.36, 9.54], [10.8, 9.04, 6.21], [6.8, 9.23, 4.63], [2.97, 1.47, 5.98], [10.4, 7.35, 0.59], [8.04, 10.99, 11.78], [0.38, 3.54, 12.14], [2.99, 9.44, 2.51], [11.77, 3.43, 9.94], [3.99, 2.9, 9.57], [5.43, 6.04, 10.78], [9.68, 7.19, 2.81], [1.26, 9.11, 11.8], [7.31, 10.34, 6.61], [6.29, 10.94, 1.3], [3.57, 10.56, 6.66], [10.24, 6.86, 9.19], [5.27, 1.71, 6.27], [12.27, 12.23, 4.93], [5.04, 3.86, 11.39], [2.14, 6.11, 11.1], [5.32, 3.47, 7.78], [7.13, 5.17, 1.93], [10.29, 10.97, 5.0], [3.47, 0.66, 9.75], [1.47, 5.36, 1.0], [0.44, 8.15, 5.1], [6.03, 2.41, 4.2], [10.54, 4.96, 6.34], [2.94, 10.48, 0.42], [8.77, 1.19, 7.74], [10.12, 2.21, 2.77]]}}, "density": {"method": "It's an input.", "g_per_cm3": 2.17}, "pressure": {"method": "The static pressure at that density, in r²SCAN+rVV10 by our DFT code.", "known_error": "It was within 1.5 GPa of VASP's in 19 films. It depends on the quench, and isn't a prediction of a deposited film's stress.", "gpa": 6.7}, "thermal_conductivity": {"method": "Calculated by the harmonic theory of Allen and Feldman, in r²SCAN+rVV10 without spin, by our plane-wave PAW DFT code. That relaxed the cell's atoms again at its volume, to 0.003 eV/Å, and found its force constants by perturbation theory, at 500 eV and the k-point (¼, ¼, ¼). They were interpolated to 4×4×4 wavevectors. The long-ranged forces of the Born charges are left out in this cell, where the filled and empty levels at that k-point, which may be a defect's, lie within 0.5 eV, and the levels there are smeared by 0.05 eV. A mode's diffusivity sums its couplings to the others by the heat flux, and we gave that sum's delta function a Gaussian's standard deviation of 1.1 meV, which is four spacings of the lower half of the modes. The modes have Bose–Einstein statistics, and the structure is frozen at every temperature. Anharmonicity, the long free paths of sound waves, any electrons' heat and a film's interfaces are left out.", "known_error": "It failed its check, and can read far too low. For 17 films of silicon nitride, silicon and carbon at room temperature, it gave a median 0.7 of the measured value, and 0.4 to 1.0 for eight in ten. It told them apart no better than one constant does. Hydrogenated silicon came out at a third of the measured value, and a bulk diamond-like carbon at under a tenth. Three carbon films read 0.8 to 1.5 at room temperature, and 0.4 to 0.9 at 100 K.", "cautions": ["Some of these results are doubtful; see the notes after them."], "at_300_k_w_per_m_k": 0.576, "along_x_y_and_z_at_300_k_w_per_m_k": [0.539, 0.558, 0.631], "by_temperature_w_per_m_k": {"100 K": 0.352, "150 K": 0.447, "200 K": 0.508, "250 K": 0.548, "300 K": 0.576, "400 K": 0.609, "500 K": 0.627, "600 K": 0.638}, "notes_on_the_results": {"cautions": ["In this cell, halving or doubling the Gaussian changes the value at 100 K by 12%."]}}, "run_times": ["r²SCAN+rVV10 relaxation, perturbation theory and Allen–Feldman sums in our DFT code (140 atoms): 1,491 s on 16 vCPUs (AMD EPYC)."]}